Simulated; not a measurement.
{"formula": "Ca2Mg2NiAs3", "space_group": "P6_3/mmc", "property": "electric field gradients and quadrupole couplings", "method": {"name": "r²SCAN", "program": "our DFT code", "known_error": "In our tests on 74 crystals, none a known magnet or with a U, 83 quadrupole couplings lay typically 10% from the measured ones, but small ones can be far off, and in four salts with nearly degenerate d orbitals Fe's Mössbauer splittings were mostly 1.6 to 3 times too large."}, "notes": ["The gradients are for atoms at rest. Vzz is the tensor's principal value of largest size. A coupling is the size of eQVzz/h, for the isotope's tabulated quadrupole moment Q (Stone, IAEA, INDC(NDS)-0833, 2021). A site's number counts its element's sites in the structure's order.", "The gradient at Ni is less sure than the known error says. In our repeats of gradients over 0.3 × 10²¹ V/m² that passed our other checks, our DFT code's and VASP's sizes differed by over a quarter at 17 of 48 sites of Ni and 12 of 44 of Ir, against 4% of all others.", "The gradients are those of the magnetic state, whose order, uneven filling of the orbitals or slight distortion can give a site a gradient or an asymmetry that the structure's symmetry forbids. Where it makes a site's atoms differ, the largest is given. An NQR line leaves out the hyperfine field of that order, which would split it."], "caution": "Some of these results are doubtful; see the notes after them.", "structure": {"cell": {"a": 4.201, "c": 22.575}, "sites": [["Ca", "4e", 0, 0, 0.1612], ["Mg", "4f", "1/3", "2/3", 0.5421], ["Ni", "2c", "1/3", "2/3", 0.25], ["As", "2d", "1/3", "2/3", 0.75], ["As", "4f", "1/3", "2/3", 0.0804]], "relaxed_in": "r²SCAN", "starting_structure": "a calculated one, made by putting other elements into a structure from the Materials Project or the Crystallography Open Database and relaxing it with the learned potential PET-OMat"}, "values": {"sites": {"Ca": {"Vzz_1e21_V_per_m2": -0.57, "asymmetry": 0.0, "isotope": "43Ca", "quadrupole_coupling_size_MHz": 0.566, "highest_NQR_line_MHz": 0.121}, "Mg": {"Vzz_1e21_V_per_m2": 0.57, "asymmetry": 0.0, "isotope": "25Mg", "quadrupole_coupling_size_MHz": 2.76, "highest_NQR_line_MHz": 0.829}, "Ni": {"Vzz_1e21_V_per_m2": 1.35, "asymmetry": 0.0, "isotope": "61Ni", "quadrupole_coupling_size_MHz": 5.27, "highest_NQR_line_MHz": 2.64}, "As1": {"Vzz_1e21_V_per_m2": -4.02, "asymmetry": 0.0, "Vzz_axis": "along c", "isotope": "75As", "quadrupole_coupling_size_MHz": 30.2, "highest_NQR_line_MHz": 15.1}, "As2": {"Vzz_1e21_V_per_m2": 5.04, "asymmetry": 0.0, "Vzz_axis": "along c (towards a neighbouring Mg)", "isotope": "75As", "quadrupole_coupling_size_MHz": 37.9, "highest_NQR_line_MHz": 18.9}}}, "ground_state": {"method": "r²SCAN", "program": "our DFT code", "energy_above_hull_meV_per_atom": 45, "magnetic_order": "ferromagnetic", "kind_of_order_is_decided_in_this_method": false}, "notes_on_the_results": {"notes": ["By Löwdin's projections, As1's p orbital along the axis of Vzz holds 1.47 electrons, and the two across it 1.35 each on average; As2's p orbital along the axis of Vzz holds 1.58 electrons, and the two across it 1.62 each on average. These counts move charge from anions to cations, so they compare only between sites with like neighbours, and to about 0.03 electron. In our tests an imbalance of under 0.2 electron followed the gradient poorly.", "At Ca, Mg and Ni, a coarser mesh of k-points may change the gradient by up to a quarter, or by 0.04 × 10²¹ V/m² where it is small.", "The remaining notes are on the crystal's structure and ground state.", "The magnetic order is undecided, since the lowest states are too close to rank with confidence. DFT often gives a metal weak moments that the real one lacks, so this one's may not be real."]}, "run_times": {"this_property": ["Our DFT code, r²SCAN single point with electric field gradients, 2 runs (16 atoms, spin-polarised): 45 s (675 k-points) and 61 s (432 k-points) on 16 vCPUs.", "Our DFT code, r²SCAN single point (16 atoms, 432 k-points, spin-polarised): 55 s on 16 vCPUs (AMD EPYC).", "Together these used 43 vCPU-minutes."]}}